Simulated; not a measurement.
{"formula": "CaWO4", "space_group": "I4_1/a", "property": "relaxed structure and ground state", "method": {"name": "B3LYP", "program": "dft", "in_general": "The crystal is relaxed with density functional theory in a plane-wave PAW code, using B3LYP, a hybrid functional that was fitted to molecules, with a fifth of exact exchange, with spin. DFT starts from a learned potential's guess (PET-MAD or PET-OMat) where that lies near the starting structure, and from the starting structure too where the guess goes far. A few collinear magnetic orders are tried wherever a moment survives, and the relaxation keeps the starting symmetry unless such an order lowers it. All this is at 0 K, for perfectly ordered crystals, without zero-point energy, spin–orbit coupling, a Hubbard U or long-range dispersion forces. Here r²SCAN relaxes each crystal first and searches its magnetic orders. B3LYP then relaxes it again on a coarser k-mesh, and its energy is corrected to the usual mesh by the change that r²SCAN shows between the two. In HSE06, where we tested it, that leaves an error of about 2 meV per atom in an insulator, and up to 20 in a metal. Where both functionals give a crystal no moments and a gap of over 0.15 eV, and r²SCAN shows that the coarser mesh displaces its structure, that is corrected in the same way."}, "structure": {"origin_choice": 2, "cell": {"a": 5.308, "c": 11.543}, "sites": [["Ca", "4a", 0, 0.25, 0.125], ["W", "4b", 0, 0.25, 0.625], ["O", "16f", 0.1478, 0.0087, 0.7095]], "relaxed_in": "B3LYP", "starting_structure": "a measured one from the Crystallography Open Database", "before_relaxation": {"space_group": "I4_1/a", "origin_choice": 2, "cell": {"a": 5.243, "c": 11.374}, "sites": [["Ca", "4a", 0, 0.25, 0.125], ["W", "4b", 0, 0.25, 0.625], ["O", "16f", 0.1488, 0.0038, 0.7159]]}}, "values": {"volume_Å3_per_atom": 13.55, "density_g_per_cm3": 5.88, "formation_energy_eV_per_atom": -2.89, "band_gap_eV": 6.03, "least_direct_gap_eV": 6.03, "magnetic_order": "none"}, "measured": ["Measured at an unlisted temperature: a = 5.243 Å and c = 11.374 Å (Hazen et al., Journal of Physics and Chemistry of Solids, 1985; COD 9009627). The relaxed volume is 4.0% larger. In the measured cell, the relaxed fractional coordinates put every atom within 0.08 Å of its measured place."], "notes_on_the_results": {"notes": ["Relaxed CaWO₄: space group I4_1/a, 12 atoms in the primitive cell, 13.55 Å³ per atom, 5.88 g/cm³", "Neighbours: Ca has 8 O (4 at 2.48 and 4 at 2.52 Å) [CaO₈ triangular dodecahedron]. W has 4 O at 1.79 Å [WO₄ tetrahedron, angles 107 to 114°]. O has 1 W at 1.79 Å and 2 Ca at 2.48 and 2.52 Å. The shortest Ca–W distance is 3.75 Å, Ca–Ca 3.92 Å and W–W 3.92 Å.", "Formation energy: −2.890 eV per atom, from fcc Ca (space group Fm-3m), bcc W (space group Im-3m) and O₂ molecules.", "Magnetism: no moments.", "r²SCAN had relaxed the crystal to 12.98 Å³ per atom.", "Band gap (B3LYP): 6.03 eV, direct, at Γ. On this structure r²SCAN's gap is 4.63 eV, and direct."]}, "run_times": {"this_calculation": ["r²SCAN single point, 4 runs (12 atoms): from 3 s to 11 s (both of those: 245 k-points) on 4 vCPUs, summing to 28 s.", "r²SCAN relaxation (12 atoms, 75 k-points, 4 steps): 8 s on 4 vCPUs (AMD EPYC 9R45).", "B3LYP relaxation (12 atoms, 3×3×3 k-mesh, 5 steps): 37 s on 16 vCPUs (Intel Xeon).", "r²SCAN single point with band energies, 2 runs (12 atoms, 75 k-points): 3 s (bands at 3 k-points) and 13 s (bands at 80 k-points) on 4 vCPUs (Intel Xeon).", "B3LYP single point with band energies (12 atoms, 32 k-points, bands at 1 k-point): 44 s on 16 vCPUs (Intel Xeon).", "Together these used 25 vCPU-minutes."]}}